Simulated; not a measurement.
{"formula": "BaNiSb", "space_group": "P2_13", "property": "orbital make-up of the electronic states", "method": {"name": "r²SCAN+rVV10, with Löwdin's projections of the states", "program": "our DFT code", "known_error": "In our tests on 61 crystals, our DFT code and VASP agreed within 0.05 eV on a centre and 1 point on a share nine times in ten, but another choice of orbitals often changes a share by 10 to 60% of itself, and typically moves a centre by 0.1 eV, or by 0.3 for an early metal's d and 0.7 for a metal's p."}, "notes": ["Our DFT code projects the states on free atoms' orbitals, made orthogonal by Löwdin's method, and our own script averages over energy, so counts and shares are approximate.", "A shell's centre is the mean energy of the middle 80% of its filled states, over all its element's atoms, and its marks are the means around their 10% and 90% points. Its count includes its share of the bonds, so a formally empty shell has one too.", "Energies are from the Fermi level, and states are counted down to −12 eV, or −17 for Ba 5p, Sb 5s and Sb 5p. A shell may have gaps between its marks, so its centre is a mean and needn't be a level. Weight in a distant band can pull a mark far out, and the centre too.", "Densities of states are of both spins, and are converged to about 5%, except beside narrow peaks and in dips. Those at the Fermi level are averaged over about 0.1 eV, so beside a steep edge they take in its tail.", "The rest of the states lies in shells that aren't named, such as most elements' outer s, or in no orbital, as between the atoms. Most metals' empty p shells aren't projected on, so their neighbours' counts and shares take in part of that weight.", "The empty d shell of Ba is projected on for the shares, and not for the counts.", "The d shell of Ba is wide enough to take in part of the neighbours' states, so its weight at the Fermi level can be too high.", "These states are calculated without spin–orbit coupling, which would split Ba 5p and Sb 5p."], "structure": {"cell": {"a": 6.871}, "sites": [["Ba", "4a", 0.1117, 0.1117, 0.1117], ["Ni", "4a", 0.8445, 0.8445, 0.8445], ["Sb", "4a", 0.4106, 0.4106, 0.4106]], "relaxed_in": "r²SCAN+rVV10", "starting_structure": "a calculated one from the Alexandria database"}, "values": {"filled_shells": {"Ba 5p": {"electrons_per_atom": 6.0, "centre_eV": -13.99, "lower_mark_eV": -14.3, "upper_mark_eV": -13.6}, "Ni 3d": {"electrons_per_atom": 9.1, "centre_eV": -1.67, "lower_mark_eV": -3.0, "upper_mark_eV": -1.0}, "Sb 5s": {"electrons_per_atom": 1.7, "centre_eV": -9.64, "lower_mark_eV": -10.3, "upper_mark_eV": -7.3}, "Sb 5p": {"electrons_per_atom": 4.3, "centre_eV": -2.98, "lower_mark_eV": -4.6, "upper_mark_eV": -0.8}}, "states_at_the_fermi_level_per_eV_per_atom": 0.47, "mean_states_per_eV_per_atom_in_ranges_from_the_fermi_level": {"−1.5 to 0 eV": 1.07, "−0.3 to 0 eV": 0.75, "0 to 0.3 eV": 0.62, "0 to 1.5 eV": 0.56}, "shares_at_the_fermi_level_percent": {"Ni 3d": 41, "Sb 5p": 30, "Ba 5d": 20, "Sb 5s": 1, "the rest": 8}, "states_at_the_fermi_level_per_eV_per_atom_of_its_element": {"Ba 5d": 0.29, "Ni 3d": 0.57, "Sb 5s": 0.017, "Sb 5p": 0.43}}, "ground_state": {"method": "r²SCAN+rVV10", "program": "our DFT code", "energy_above_hull_meV_per_atom": 112, "magnetic_order": "none"}, "notes_on_the_results": {"notes": ["Within 1.5 eV of the Fermi level the density of states, per eV and atom and averaged over about 0.1 eV, is highest (5.51) at the lower end of that range. Within 1.5 eV of the Fermi level it is lowest (0.023) at +0.65 eV."]}, "run_times": {"this_property": ["Our DFT code, r²SCAN+rVV10 single point with density of states, 2 runs (12 atoms, 5×5×5 k-mesh, 10×10×10 k-mesh for the density of states): 63 to 66 s each on 16 vCPUs (Intel Xeon).", "Of these, the runs added for the analysis of the shells (methods run: r²SCAN+rVV10) used 18 vCPU-minutes.", "Of these, the runs added for the analysis of the Fermi level (methods run: r²SCAN+rVV10) used 17 vCPU-minutes.", "A calculation may also rest on runs that weren't added for it."]}}